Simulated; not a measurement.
{"material": "amorphous SiO₂/largely crystalline HfO₂ with an oxide layer of 50% P and 50% Zr", "family": "dipole layers between amorphous silica and largely crystalline hafnia", "design": {"dopant": "Zr", "codopant": "P", "share": 50}, "added_cations_1e14_per_cm2": {"P": 3.63, "Zr": 3.63}, "method": "Learned potentials made this structure. NEP89 quenched the two films, and PET-MAD relaxed them, and then, with every mass set to 25 u, melted the middle of the stack at 5000 K, held it at 3200 K for 4.5 ps, cooled it to 1400 K in 9 ps and then to 100 K, and relaxed it. r²SCAN at 500 eV (PAW, Γ point, dipole correction) then relaxed it for up to 12 steps, towards 0.12 eV/Å. Atoms tagged 0 stayed where the potentials put them, and those tagged 2 moved as one body. The undoped stacks' and crystalline oxides' values were calculated beforehand in the DFT code, with the same PAW files. A threshold shift is the vacuum step of a blank, which is the same stack with a layer of HfO₂, less this stack's. In trials with P alone, no chain of bonds joined the silica to the hafnia in 3 of 16 cells. The shift of such a cell is that of two separate faces with the oxide between them, and not of a bonded gate stack.", "check_against_measurements": "This method missed its check: for six elements, differences between mean shifts were 0.32 V off, where 0.25 was allowed and predicting no change gives 0.44. That supports a large change's direction, and not its size. The other quantities are unchecked. No measured shift was compared for P. No measured shift was compared for Zr.", "limits": "There is no silicon channel, gate metal or fixed charge, and the layer was put at the interface by hand. The potentials have no explicit long-range electrostatics. PET-MAD's energies favour large dipoles more than r²SCAN's do, so it probably exaggerates differences between layers. The slab's free faces can set its gap. The melt's height is fixed by an assumed volume for each oxide, which the added thickness mostly repeats.", "note": "This is one small glass. Its step scatters from glass to glass by 0.6 to 1.2 V, depending on the layer, so only the mean of many is a prediction. A state's shares are as the DFT code divides it among the atoms, and another division would give other shares.", "zero_of_the_shifts": "The blank only adds HfO₂ to HfO₂, which should shift nothing, yet its vacuum step lies 0.26 ± 0.05 V from that of the stack with no layer, for an unknown cause. So the zero of these shifts is unsure by about that much, and those from the blank were mostly more negative than the measured ones.", "threshold_shift_of_all_cells_V": {"mean": -0.347, "standard_error": 0.082, "cells": 127, "mean_from_the_stack_with_no_layer": -0.082}, "r2SCAN": {"vacuum_step_hafnia_less_silica_eV": -0.282, "slab_gap_eV": 4.22, "highest_filled_state_shares": {"Si": 0.0, "O": 0.96, "Hf": 0.04, "Zr": 0.0, "P": 0.0}, "lowest_empty_state_shares": {"Si": 0.0, "O": 0.37, "Hf": 0.33, "Zr": 0.29, "P": 0.01}, "threshold_shift_V": -1.244, "largest_force_left_eV_per_angstrom": 0.09, "dopants": {"P": {"effective_coordination_number": 3.95, "oxygen_bond_angstrom": 1.535, "share_of_its_oxygens_on_Si": 0.33, "share_of_its_oxygens_on_Hf": 0.4}, "Zr": {"effective_coordination_number": 5.54, "oxygen_bond_angstrom": 2.111, "share_of_its_oxygens_on_Si": 0.32, "share_of_its_oxygens_on_Hf": 0.58}}, "Si_O_Si_bridges": 40, "oxygens_on_one_Si": 16, "O_O_bonds": 0}, "structure_from_the_learned_potentials": {"cell_angstrom": [10.5, 10.5, 30.0], "elements": "Si Si O O Si O Si O Si Si O O O O O O Si O O Si O O Si O O O O O Si O O O O Si O O Si Si O O Si O Si Si O O Si Si O O O O O O Si O O O O O O O Si O O Si O Si Si O O Si O O O Hf Hf O Hf Hf O Hf Hf O O O O O O Hf O O O O O O O O O Hf Hf O O O Hf Hf O O O Hf O O O O Hf O Hf O O Hf Hf O Hf Hf Hf Hf O O O O O Hf O Hf O O O O O Hf O O O Hf O Zr O O O P Zr O O O Zr O O P O O P O O O O O O O P Zr", "tags": "10101111000111100010000110110000000110011110001110101001110001100001000111221222111212212211122122212112111212222121112212112121112222112121112211111111111111111111111111", "positions_angstrom": [[0.289, 3.588, 12.003], [3.743, 7.962, 6.264], [9.951, 7.293, 13.568], [6.683, 7.696, 8.159], [9.458, 6.431, 12.323], [1.251, 7.917, 9.552], [5.611, 4.685, 17.217], [2.697, 5.63, 9.286], [7.82, 4.75, 7.317], [2.595, 2.684, 7.594], [5.491, 1.182, 6.43], [2.856, 9.955, 11.791], [6.816, 5.688, 17.647], [4.318, 7.47, 18.845], [7.169, 9.891, 9.605], [7.615, 5.301, 8.836], [2.109, 6.927, 8.574], [10.08, 1.79, 8.43], [6.143, 6.876, 10.545], [6.416, 6.373, 9.044], [4.412, 10.348, 8.392], [3.906, 3.559, 7.913], [4.159, 0.345, 6.856], [7.302, 2.234, 13.507], [6.817, 9.284, 14.546], [9.396, 4.462, 7.154], [3.563, 1.912, 11.305], [5.243, 10.498, 10.974], [6.806, 7.455, 6.547], [1.114, 6.364, 7.442], [6.284, 1.548, 8.927], [2.072, 2.208, 9.03], [2.573, 7.153, 5.412], [4.028, 4.717, 9.034], [5.128, 5.672, 8.381], [0.039, 3.323, 10.417], [10.146, 8.098, 9.681], [6.64, 1.864, 7.361], [7.368, 5.939, 6.292], [1.918, 3.732, 12.176], [1.396, 0.119, 12.169], [10.121, 4.986, 12.4], [8.644, 1.456, 13.115], [9.496, 8.738, 6.619], [3.752, 9.564, 5.964], [1.523, 3.654, 6.92], [4.056, 0.53, 11.942], [0.61, 2.005, 9.681], [4.232, 4.216, 10.564], [0.493, 5.216, 5.224], [7.817, 6.31, 12.482], [6.892, 3.44, 7.084], [9.926, 2.433, 12.812], [9.544, 8.254, 8.18], [1.056, 6.641, 5.85], [9.638, 7.013, 10.767], [9.52, 9.532, 10.26], [0.821, 0.908, 10.852], [3.296, 7.754, 7.828], [2.926, 1.389, 6.703], [8.011, 1.134, 6.964], [1.778, 0.962, 13.529], [3.512, 3.441, 11.84], [10.473, 7.84, 5.667], [5.292, 7.533, 5.932], [9.605, 1.288, 6.936], [10.063, 10.273, 6.554], [5.655, 0.167, 9.444], [0.107, 3.94, 6.216], [7.954, 8.522, 6.077], [10.096, 2.412, 5.828], [6.791, 7.386, 11.914], [8.985, 0.252, 14.152], [3.837, 1.954, 15.792], [1.94, 4.029, 22.959], [8.66, 0.528, 24.341], [4.969, 1.356, 17.478], [4.658, 7.534, 22.765], [3.413, 0.53, 24.35], [6.074, 2.28, 23.24], [10.325, 9.646, 18.582], [6.63, 0.583, 20.214], [4.873, 3.952, 20.51], [9.91, 4.033, 22.755], [6.805, 0.672, 18.182], [9.909, 0.531, 22.758], [4.709, 2.284, 24.717], [3.415, 9.102, 21.03], [4.659, 0.534, 22.763], [0.826, 5.78, 23.24], [0.765, 2.195, 21.126], [3.823, 10.136, 17.109], [6.109, 2.377, 21.069], [9.908, 7.532, 22.756], [1.939, 7.532, 22.96], [2.665, 7.78, 16.912], [9.957, 2.283, 24.715], [7.517, 9.281, 24.764], [7.516, 5.776, 24.77], [7.636, 10.237, 16.39], [6.074, 9.28, 23.242], [4.305, 5.659, 17.06], [10.222, 1.967, 18.716], [2.266, 2.281, 24.776], [10.46, 7.523, 20.422], [10.402, 0.489, 20.204], [8.505, 0.432, 20.391], [2.267, 9.281, 24.775], [0.707, 4.497, 18.745], [3.411, 7.531, 24.352], [7.188, 0.53, 22.949], [4.659, 4.038, 22.765], [1.939, 0.531, 22.962], [3.251, 2.743, 20.834], [0.826, 2.28, 23.244], [6.167, 0.994, 15.828], [8.174, 7.141, 17.533], [5.598, 5.795, 21.046], [9.958, 9.277, 24.715], [8.662, 7.527, 24.342], [1.559, 3.966, 20.568], [7.515, 2.278, 24.764], [3.222, 0.543, 20.826], [4.837, 7.783, 20.705], [0.825, 9.28, 23.244], [2.619, 6.138, 18.128], [7.189, 4.031, 22.95], [0.533, 9.277, 21.173], [6.688, 8.643, 17.399], [5.252, 3.518, 18.411], [7.185, 7.528, 22.957], [3.411, 4.03, 24.351], [9.958, 5.778, 24.712], [8.662, 4.028, 24.34], [8.982, 8.569, 16.157], [8.26, 0.708, 11.574], [4.708, 5.781, 24.727], [4.447, 3.598, 13.135], [2.266, 5.781, 24.771], [5.524, 2.5, 14.439], [1.375, 7.508, 19.02], [9.59, 5.61, 17.101], [4.71, 9.283, 24.721], [6.072, 5.778, 23.248], [3.17, 5.035, 19.799], [1.586, 9.459, 17.777], [1.524, 5.204, 16.607], [5.911, 3.804, 15.904], [10.381, 3.275, 16.633], [10.395, 1.762, 17.234], [10.189, 9.076, 14.452], [9.187, 1.083, 16.617], [6.153, 9.247, 21.018], [4.635, 0.791, 19.465], [2.984, 0.314, 15.009], [5.566, 7.821, 12.894], [1.338, 9.494, 15.539], [0.258, 4.672, 17.257], [4.531, 0.766, 13.476], [0.755, 5.757, 21.134], [5.647, 8.351, 14.37], [1.228, 1.13, 16.862], [5.729, 7.151, 15.312], [0.365, 9.491, 12.587], [7.655, 8.793, 11.768], [1.961, 0.286, 19.366], [4.29, 8.988, 14.79], [8.823, 7.3, 19.357], [8.139, 9.896, 10.813], [4.658, 8.034, 16.916]]}, "structure_after_r2SCAN": {"cell_angstrom": [10.5, 10.5, 30.0], "elements": "Si Si O O Si O Si O Si Si O O O O O O Si O O Si O O Si O O O O O Si O O O O Si O O Si Si O O Si O Si Si O O Si Si O O O O O O Si O O O O O O O Si O O Si O Si Si O O Si O O O Hf Hf O Hf Hf O Hf Hf O O O O O O Hf O O O O O O O O O Hf Hf O O O Hf Hf O O O Hf O O O O Hf O Hf O O Hf Hf O Hf Hf Hf Hf O O O O O Hf O Hf O O O O O Hf O O O Hf O Zr O O O P Zr O O O Zr O O P O O P O O O O O O O P Zr", "tags": "10101111000111100010000110110000000110011110001110101001110001100001000111221222111212212211122122212112111212222121112212112121112222112121112211111111111111111111111111", "positions_angstrom": [[0.28, 3.588, 11.966], [3.743, 7.962, 6.264], [9.898, 7.265, 13.548], [6.683, 7.696, 8.159], [9.425, 6.415, 12.294], [1.252, 7.921, 9.546], [5.535, 4.688, 17.044], [2.691, 5.622, 9.272], [7.82, 4.75, 7.317], [2.595, 2.684, 7.594], [5.491, 1.182, 6.43], [2.859, 9.939, 11.679], [6.687, 5.722, 17.53], [4.198, 7.431, 18.668], [7.162, 9.866, 9.55], [7.615, 5.301, 8.836], [2.109, 6.927, 8.574], [10.08, 1.79, 8.43], [6.131, 6.896, 10.522], [6.416, 6.373, 9.044], [4.412, 10.348, 8.392], [3.906, 3.559, 7.913], [4.159, 0.345, 6.856], [7.282, 2.246, 13.391], [6.77, 9.319, 14.444], [9.396, 4.462, 7.154], [3.569, 1.908, 11.238], [5.264, 10.496, 10.963], [6.806, 7.455, 6.547], [1.114, 6.364, 7.442], [6.284, 1.548, 8.927], [2.072, 2.208, 9.03], [2.573, 7.153, 5.412], [4.028, 4.717, 9.034], [5.128, 5.672, 8.381], [0.037, 3.326, 10.379], [10.146, 8.097, 9.68], [6.64, 1.864, 7.361], [7.368, 5.939, 6.292], [1.906, 3.713, 12.126], [1.387, 0.047, 12.089], [10.109, 4.982, 12.356], [8.62, 1.465, 13.008], [9.496, 8.738, 6.619], [3.752, 9.564, 5.964], [1.523, 3.654, 6.92], [4.037, 0.525, 11.889], [0.609, 1.999, 9.672], [4.241, 4.22, 10.551], [0.493, 5.216, 5.224], [7.783, 6.303, 12.443], [6.892, 3.44, 7.084], [9.907, 2.436, 12.751], [9.544, 8.254, 8.18], [1.056, 6.641, 5.85], [9.611, 7.01, 10.741], [9.518, 9.538, 10.222], [0.792, 0.869, 10.802], [3.296, 7.754, 7.828], [2.926, 1.389, 6.703], [8.011, 1.134, 6.964], [1.739, 0.914, 13.428], [3.496, 3.429, 11.799], [10.473, 7.84, 5.667], [5.292, 7.533, 5.932], [9.605, 1.288, 6.936], [10.063, 10.273, 6.554], [5.663, 0.16, 9.434], [0.107, 3.94, 6.216], [7.954, 8.522, 6.077], [10.096, 2.412, 5.828], [6.783, 7.406, 11.884], [8.975, 0.23, 13.982], [3.82, 1.982, 15.708], [1.885, 4.026, 22.729], [8.604, 0.525, 24.111], [4.92, 1.342, 17.375], [4.603, 7.531, 22.536], [3.358, 0.527, 24.121], [6.018, 2.277, 23.011], [10.238, 9.684, 18.344], [6.566, 0.58, 20.093], [4.808, 3.956, 20.305], [9.855, 4.029, 22.525], [6.75, 0.649, 18.059], [9.854, 0.528, 22.529], [4.654, 2.28, 24.487], [3.382, 9.128, 20.841], [4.603, 0.531, 22.533], [0.771, 5.777, 23.011], [0.755, 2.157, 20.901], [3.754, 10.125, 16.969], [6.057, 2.404, 20.867], [9.852, 7.528, 22.526], [1.884, 7.529, 22.731], [2.618, 7.749, 16.713], [9.902, 2.28, 24.485], [7.462, 9.278, 24.535], [7.461, 5.773, 24.54], [7.586, 10.249, 16.312], [6.018, 9.277, 23.013], [4.204, 5.62, 16.865], [10.29, 2.022, 18.489], [2.211, 2.278, 24.546], [10.392, 7.504, 20.24], [10.342, 0.498, 19.968], [8.451, 0.576, 20.151], [2.212, 9.278, 24.546], [0.684, 4.562, 18.457], [3.356, 7.527, 24.123], [7.133, 0.527, 22.719], [4.604, 4.035, 22.535], [1.883, 0.527, 22.733], [3.191, 2.746, 20.622], [0.771, 2.277, 23.014], [6.144, 1.014, 15.72], [8.082, 7.133, 17.358], [5.521, 5.794, 20.828], [9.903, 9.274, 24.485], [8.607, 7.524, 24.112], [1.489, 3.952, 20.319], [7.46, 2.275, 24.534], [3.111, 0.564, 20.646], [4.773, 7.787, 20.5], [0.77, 9.276, 23.014], [2.504, 6.107, 17.902], [7.134, 4.027, 22.721], [0.461, 9.28, 20.934], [6.611, 8.644, 17.283], [5.194, 3.496, 18.205], [7.13, 7.525, 22.727], [3.356, 4.027, 24.122], [9.902, 5.775, 24.482], [8.606, 4.025, 24.11], [8.908, 8.568, 16.025], [8.233, 0.737, 11.462], [4.653, 5.778, 24.497], [4.41, 3.597, 13.095], [2.21, 5.778, 24.542], [5.524, 2.501, 14.349], [1.295, 7.52, 18.81], [9.445, 5.584, 16.874], [4.655, 9.28, 24.492], [6.016, 5.775, 23.018], [3.091, 5.007, 19.569], [1.53, 9.402, 17.616], [1.381, 5.295, 16.297], [5.928, 3.868, 15.721], [10.322, 3.296, 16.376], [10.397, 1.794, 17.001], [10.149, 9.071, 14.36], [9.174, 1.087, 16.443], [6.129, 9.215, 20.808], [4.58, 0.814, 19.33], [2.924, 0.351, 14.961], [5.526, 7.863, 12.796], [1.285, 9.481, 15.445], [0.165, 4.708, 16.982], [4.485, 0.763, 13.421], [0.705, 5.746, 20.902], [5.606, 8.384, 14.274], [1.229, 1.192, 16.588], [5.724, 7.159, 15.182], [0.395, 9.379, 12.481], [7.667, 8.802, 11.726], [1.917, 0.259, 19.143], [4.242, 8.986, 14.683], [8.774, 7.292, 19.157], [8.134, 9.899, 10.756], [4.596, 7.997, 16.774]]}, "run_times": ["melt and quench of 2 cells with the learned potential PET-MAD, 64 runs (170 atoms): 2,089 to 5,265 s each on 4 vCPUs (AMD EPYC, Intel Xeon).", "r²SCAN relaxation, 128 runs (170 atoms): 126 to 1,198 s each on 16 vCPUs (AMD EPYC, Intel Xeon).", "HSE06 single point, 4 runs (170 atoms): 763 to 935 s each on 16 vCPUs (Intel Xeon)."]}